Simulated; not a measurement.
{"formula": "MgAs2S4", "space_group": "C2/m", "property": "orbital make-up of the electronic states", "method": {"name": "r²SCAN+rVV10, with Löwdin's projections of the states", "program": "our DFT code", "known_error": "In our tests on 61 crystals, our DFT code and VASP agreed within 0.05 eV on a centre and 1 point on a share nine times in ten, but another choice of orbitals often changes a share by 10 to 60% of itself, and typically moves a centre by 0.1 eV, or by 0.3 for an early metal's d and 0.7 for a metal's p."}, "notes": ["Our DFT code projects the states on free atoms' orbitals, made orthogonal by Löwdin's method, and our own script averages over energy, so counts and shares are approximate.", "A shell's centre is the mean energy of the middle 80% of its filled states, over all its element's atoms, and its marks are the means around their 10% and 90% points. Its count includes its share of the bonds, so a formally empty shell has one too.", "Energies are from the valence-band top, and states are counted down to −17 eV. A shell may have gaps between its marks, so its centre is a mean and needn't be a level. Weight in a distant band can pull a mark far out, and the centre too.", "The shares of the highest filled and the lowest empty state are means over any states that are degenerate with them. Those within 0.3 eV can differ, since a flatter band nearby can outweigh that state.", "The rest of the states lies in shells that aren't named, such as most elements' outer s, or in no orbital, as between the atoms. Most metals' empty p shells aren't projected on, so their neighbours' counts and shares take in part of that weight."], "caution": "The crystal's structure or ground state is in some doubt; see the notes after the results.", "structure": {"cell": {"a": 15.649, "b": 3.544, "c": 5.628, "beta": 103.86}, "sites": [["Mg", "2a", 0, 0, 0], ["As", "4i", 0.3111, 0, 0.8886], ["S", "4i", 0.1486, 0, 0.341], ["S", "4i", 0.4248, 0, 0.2056]], "relaxed_in": "r²SCAN+rVV10", "starting_structure": "a calculated one from the Alexandria database"}, "values": {"filled_shells": {"As 4s": {"electrons_per_atom": 1.8, "centre_eV": -10.98, "lower_mark_eV": -15.3, "upper_mark_eV": -3.5}, "As 4p": {"electrons_per_atom": 2.8, "centre_eV": null, "lower_mark_eV": null, "upper_mark_eV": -1.9}, "S 3p": {"electrons_per_atom": 4.6, "centre_eV": -2.8, "lower_mark_eV": -6.0, "upper_mark_eV": -0.9}}, "shares_within_0.3_eV_of_the_valence_band_top_percent": {"S 3p": 74, "As 4s": 13, "As 4p": 10, "the rest": 3}, "shares_within_0.3_eV_of_the_conduction_band_bottom_percent": {"S 3p": 38, "As 4p": 33, "As 4s": 15, "the rest": 14}, "shares_of_the_highest_filled_state_percent": {"S 3p": 79, "As 4s": 11, "As 4p": 7, "the rest": 3}, "shares_of_the_lowest_empty_state_percent": {"As 4p": 35, "S 3p": 35, "As 4s": 16, "the rest": 14}}, "ground_state": {"method": "r²SCAN+rVV10", "program": "our DFT code", "energy_above_hull_meV_per_atom": 53, "magnetic_order": "none"}, "notes_on_the_results": {"notes": ["Part of As 4p lies far down, among the s bands, which pull its lower mark down to −12.7 eV, and can pull its centre too, which comes out at −5.09 eV, so neither is given as a value.", "The remaining notes are on the crystal's structure and ground state.", "At its size, the gap in r²SCAN+rVV10 is typically 20 to 40% too narrow, by our tests, and can be under half the real one."]}, "run_times": {"this_property": ["Our DFT code, r²SCAN+rVV10 single point with density of states (7 atoms, 486 k-points, 2,560-point k-mesh for the density of states): 26 s on 16 vCPUs (AMD EPYC)."]}}